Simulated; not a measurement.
{"formula": "Co3Ir", "space_group": "Pmm2", "property": "orbital make-up of the electronic states", "method": {"name": "r²SCAN, with Löwdin's projections of the states", "program": "our DFT code", "known_error": "In our tests on 61 crystals, our DFT code and VASP agreed within 0.05 eV on a centre and 1 point on a share nine times in ten, but another choice of orbitals often changes a share by 10 to 60% of itself, and typically moves a centre by 0.1 eV, or by 0.3 for an early metal's d and 0.7 for a metal's p."}, "notes": ["Our DFT code projects the states on free atoms' orbitals, made orthogonal by Löwdin's method, and our own script averages over energy, so counts and shares are approximate.", "A shell's centre is the mean energy of the middle 80% of its filled states, over all its element's atoms, and its marks are the means around their 10% and 90% points. Its count includes its share of the bonds, so a formally empty shell has one too.", "Energies are from the Fermi level, and states are counted down to −12 eV. A shell may have gaps between its marks, so its centre is a mean and needn't be a level. Weight in a distant band can pull a mark far out, and the centre too.", "Densities of states are of both spins, and are converged to about 5%, except beside narrow peaks and in dips. Those at the Fermi level are averaged over about 0.1 eV, so beside a steep edge they take in its tail.", "The rest of the states lies in shells that aren't named, such as most elements' outer s, or in no orbital, as between the atoms. Most metals' empty p shells aren't projected on, so their neighbours' counts and shares take in part of that weight.", "These states are calculated without spin–orbit coupling, which would split Ir 5d.", "The remaining notes are on the crystal's structure and ground state.", "r²SCAN puts the magnetic metals Cr, Fe and Co too low in energy beside many of their compounds, so one that has been made can seem unstable, most of all where that element is among its competing phases.", "r²SCAN can give a metal moments that are too large, or that the real one lacks, and can choose the wrong order."], "caution": "The crystal's structure or ground state is in some doubt; see the notes after the results.", "values": {"filled_shells": {"Co 3d": {"electrons_per_atom": 7.7, "centre_eV": -2.67, "lower_mark_eV": -5.0, "upper_mark_eV": -0.7}, "Ir 5d": {"electrons_per_atom": 8.0, "centre_eV": -3.64, "lower_mark_eV": -6.0, "upper_mark_eV": -0.8}}, "states_at_the_fermi_level_per_eV_per_atom": 0.87, "mean_states_per_eV_per_atom_in_ranges_from_the_fermi_level": {"−1.5 to 0 eV": 1.37, "−0.3 to 0 eV": 0.86, "0 to 0.3 eV": 0.83, "0 to 1.5 eV": 1.04}, "shares_at_the_fermi_level_percent": {"Co 3d": 69, "Ir 5d": 21, "the rest": 10}, "states_at_the_fermi_level_per_eV_per_atom_of_its_element": {"Co 3d": 0.8, "Ir 5d": 0.74}}, "structure": {"cell": {"a": 2.62, "b": 4.111, "c": 4.383}, "sites": [["Co", "1a", 0, 0, 0], ["Co", "1b", 0, 0.5, 0.3378], ["Co", "1c", 0.5, 0, 0.4806], ["Ir", "1d", 0.5, 0.5, 0.837]], "relaxed_in": "r²SCAN", "starting_structure": "a calculated one from the Alexandria database"}, "ground_state": {"method": "r²SCAN", "program": "our DFT code", "energy_above_hull_meV_per_atom": 31, "magnetic_order": "ferromagnetic"}, "notes_on_the_results": {"notes": ["Within 1.5 eV of the Fermi level the density of states, per eV and atom and averaged over about 0.1 eV, is highest (1.67) at −1.30 eV. Within 1.5 eV of the Fermi level it is lowest (0.74) at +0.35 eV.", "The remaining notes are on the crystal's structure and ground state.", "Another structure of this formula, one built by analogy with a form of Mn₃Ir, in space group P6_3/mmc, lies 15 meV per atom below the crystal."]}, "run_times": {"this_property": ["Our DFT code, r²SCAN single point with density of states (4 atoms, 936 k-points, 6,000-point k-mesh for the density of states, spin-polarised): 42 s on 16 vCPUs (AMD EPYC)."]}}